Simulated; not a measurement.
{"stack_from_the_bottom_up": "Al-terminated CuAl2(110) | NiSi(010)", "subject": "The electrical resistance and the adhesion of a clean, sharp join of two conductors, as at the floor of a via in a chip's wiring.", "series": ["Sharp joins with Al-terminated CuAl2(110) (what changes is the other conductor, and with it the match of the lattices)", "Sharp joins with NiSi(010) (what changes is the other conductor, and with it the match of the lattices)"], "method": {"structure": "Plane-wave PAW r²SCAN in our DFT code, at 0 K, with a smooth cutoff centred on 480 eV and no spin–orbit coupling. The slab has 146 atoms and 83 Å², with vacuum beyond it and a dipole correction. Its crystals share one plane lattice, at which each bulk was relaxed along the normal. Each lead's outer planes keep that bulk's spacing, and the upper ones move as one block. The rest was relaxed with 10 k-points in the plane and 0.2 eV of Gaussian smearing, without spin.", "search": "The learned potentials PET-MAD-XS and PET-MAD proposed forms, in 585 relaxations and short anneals. Those varied each crystal's translation and twin, and the number of each lead's atoms at its face (by whole formula units), which come from or go to its bulk. 2 of 2 independent searches ended within 0.01 J/m² of PET-MAD's lowest. r²SCAN relaxed 7 forms, and the lowest that kept both leads' crystals whole is given. The faces, their terminations and orientation, and the repeat were chosen, and not searched. The interfaces were kept sharp, so mixing and reaction weren't tried.", "resistance": "Landauer transmission at zero bias between two semi-infinite perfect crystals, from plane-wave PAW DFT in our DFT code, in r²SCAN, PBEsol and LAK (the meta-GGA of Lebeda, Aschebrock and Kümmel), all on one structure. The junction's potential comes from a slab of 278 atoms, with about 15 Å or more of each crystal, k-points that span 38 Å or more, a Gaussian smearing of 0.1 eV and no search for lower electronic states. Each crystal's potential comes from a bulk run of its own. The plane waves fade out smoothly around 480 eV in r²SCAN, 360 eV in PBEsol and 570 eV in LAK. The conductance per area, G, is averaged over the electrons' energies at 300 K, with the atoms at rest, and is summed over 62 inequivalent k-points in r²SCAN, on a fixed mesh of 20×6. With G₁ and G₂ the perfect crystals' ballistic conductances, the specific resistance is 1/G − (1/G₁ + 1/G₂)/2, a formula that takes the arriving electrons' directions to be randomised. 1 fΩ m² is 10⁻¹⁵ Ω m².", "adhesion": "The work of adhesion parts two materials. A bare lead is left with a perfect, pure face, for which any atoms come from or go to its bulk. Each half keeps the stack's plane lattice, and was shaken and relaxed by r²SCAN, with no search for reconstructions. The energies are single points with 22 k-points and 0.15 eV of smearing, extrapolated to none, each with a search for lower electronic states, which tries other magnetic orders in r²SCAN only. PBEsol and RPBE use r²SCAN's structures, scaled evenly to their own mean volume of the two leads."}, "checks_and_errors": {"resistance": "This method missed its lab check. On sharp joins of 27 pairs of elemental metals, the main method differed from the resistances measured in cold, mostly sputtered multilayers by a factor of 1.8 on average, with 16 too high, and several off by over threefold. A magnet counted by a quarter of the sum of its two spins' resistances. Without the 4 pairs that mix most in those samples the mean factor was 1.6. Where two pairs' measurements differ by over 75%, it ordered them rightly 83% of the time. Through a layer of h-BN it was many orders of magnitude under the one measurement, whose transferred sheet may not have been in clean contact. We found no usable measurement for a conducting liner, a residue or a compound's join. As a second code, SIESTA with TBtrans repeated 88 of our smaller junctions in PBEsol, on the same structures and by the same formula. Of those, 53 had a liner or residue, and 81 were drawn at random. It gave no result on 2 more. It hadn't finished 2 more. Our DFT code's whole resistance differed from SIESTA's by a median 1.9%, and by at most 17%.", "adhesion": "Works of adhesion missed our lab check, on 12 similar pairs, nearly all with Cu. Clean cells at 0 K differed from the measurements, most of which were made hot, by 99% of their size on average (10 too high).", "our_tests_of_these_stacks": "In 12 stacks, longer leads with refined k-points moved the resistance by under 4%, but by 9% through graphene. In eight, denser k-points moved the work by under 1%. Relaxing 4 Å more of each lead moved the work by up to 3%, and the resistance by up to 4% in six joins and by 5, 9 and 21% through three crystalline films. In 12 joins drawn at random, a search of twice the effort from another seed found a form over 0.01 J/m² lower once, by 0.02 J/m². Another orientation can change both values far more. ", "limits": "A real join is often rough, mixed or contaminated. A small repeat has no widely spaced misfit dislocations, and fixes the crystals' orientation and strain."}, "layers_in_r²SCAN": {"lower CuAl2": {"crystal": "θ phase", "surface_cells": 4, "principal_strains_in_the_plane_percent": [2.5, -0.1], "strain_along_the_normal_percent": -1.0}, "upper NiSi": {"crystal": "MnP type", "axes_of_its_indices_A": [5.1, 3.3, 5.6], "surface_cells": 3, "principal_strains_in_the_plane_percent": [0.1, -2.4], "strain_along_the_normal_percent": 1.6, "least_angle_between_its_closest_rows_and_those_of_the_crystal_below_deg": 13}, "atoms_added_to_the_lower_and_the_upper_lead's_perfect_face": [0, -2]}, "resistance": {"by_method": {"r²SCAN": {"specific_resistance_fOhm_m2": 1.72, "conductance_per_fOhm_m2": 0.3123, "perfect_crystal's_ballistic_conductance_per_fOhm_m2": {"lower CuAl2": 0.893, "upper NiSi": 0.544}, "percent_of_channels_reflected": {"lower CuAl2": 65.0, "upper NiSi": 42.6}, "percent_that_must_reflect_for_want_of_a_channel_at_the_same_wavevector_of_this_cell": {"lower CuAl2": 39.0, "upper NiSi": 1.0}, "change_in_the_resistance_on_every_other_k_point_percent": 0.6}, "PBEsol": {"specific_resistance_fOhm_m2": 1.68, "conductance_per_fOhm_m2": 0.3208, "perfect_crystal's_ballistic_conductance_per_fOhm_m2": {"lower CuAl2": 0.921, "upper NiSi": 0.558}, "percent_of_channels_reflected": {"lower CuAl2": 65.2, "upper NiSi": 42.5}, "percent_that_must_reflect_for_want_of_a_channel_at_the_same_wavevector_of_this_cell": {"lower CuAl2": 40.0, "upper NiSi": 0.0}, "change_in_the_resistance_on_every_other_k_point_percent": 0.0}, "LAK": {"specific_resistance_fOhm_m2": 1.77, "conductance_per_fOhm_m2": 0.3066, "perfect_crystal's_ballistic_conductance_per_fOhm_m2": {"lower CuAl2": 0.877, "upper NiSi": 0.54}, "percent_of_channels_reflected": {"lower CuAl2": 65.0, "upper NiSi": 43.2}, "percent_that_must_reflect_for_want_of_a_channel_at_the_same_wavevector_of_this_cell": {"lower CuAl2": 39.0, "upper NiSi": 1.0}, "change_in_the_resistance_on_every_other_k_point_percent": 0.9}}, "range_across_methods_as_percent_of_their_mean": 5.0, "what_it_adds_to_a_via_of_10_by_10_nm_in_r²SCAN_ohm": 17.2, "specific_resistance_if_the_join_scattered_every_electron_at_random_from_r²SCAN's_leads_fOhm_m2": 1.48}, "adhesion": {"lower CuAl2 | upper NiSi": {"work_of_adhesion_J_m2": {"r²SCAN": 2.31, "PBEsol": 2.54, "RPBE": 1.79}, "work_functions_of_the_parted_faces_in_r²SCAN_eV": {"lower half": 4.38, "upper half": 4.89}}}, "other_low_forms": [{"r²SCAN_energy_over_the_given_form_J_m2": 0.017, "atoms_added_to_the_lower_and_the_upper_lead's_perfect_face": [0, 0], "r²SCAN_specific_resistance_fOhm_m2": 1.69, "doubts": ["Some of these results are doubtful; see the notes after them."], "notes_on_the_results": {"doubts": ["In r²SCAN: a crystal's potential in the slab strays from its bulk's by over 0.15 eV somewhere, so the slab may be too short."]}}], "with_copper_for_comparison": {"Cu(111) | Al-terminated CuAl2(110)": {"work_of_adhesion_J_m2": {"r²SCAN": 2.43, "PBEsol": 2.59, "RPBE": 1.79}}, "Cu(111) | NiSi(010)": {"specific_resistance_fOhm_m2": {"r²SCAN": 0.787, "PBEsol": 0.759, "LAK": 0.808}, "work_of_adhesion_J_m2": {"r²SCAN": 2.72, "PBEsol": 2.91, "RPBE": 2.0}}}, "bonds_and_charges_in_r²SCAN": {"lower CuAl2 | upper NiSi": {"about": "The lower CuAl2's first layer here also takes in atoms from beneath its outermost ones, and the spacing counts from the mean height of them all.", "their_ranges_of_heights_A": [1.19, 0.53], "pairs_of_the_two_materials": {"Al-Si": {"shortest_A": 2.63, "within_2.78_A": {"per_nm2": 3.6, "mean_A": 2.71}}, "Al-Ni": {"shortest_A": 2.33, "within_3.01_A": {"per_nm2": 13.2, "mean_A": 2.55}}, "Cu-Si": {"shortest_A": 2.25, "within_2.92_A": {"per_nm2": 9.6, "mean_A": 2.4}}, "Cu-Ni": {"shortest_A": 2.54, "within_3.14_A": {"per_nm2": 14.4, "mean_A": 2.73}}}, "atoms_at_the_interface": {"lower CuAl2": {"Al": {"atoms": 4}, "Cu": {"atoms": 1}}, "upper NiSi": {"Ni": {"atoms": 5}, "Si": {"atoms": 5}}}}, "the leads' deeper relaxed planes": {"lower CuAl2": {"Al": {"atoms": 16}, "Cu": {"atoms": 8}}, "upper NiSi": {"Ni": {"atoms": 18}, "Si": {"atoms": 18}}}}, "notes": ["In r²SCAN, PBEsol and LAK: a crystal's potential in the slab strays from its bulk's by over 0.15 eV somewhere, so the slab may be too short."], "structure": {"about": "The relaxed slab. Its first 28 atoms and its next 36 are perfect crystal, which the lower and the upper lead continue.", "cell_A": [[4.993, 0.0, 0.0], [-0.1504, 16.7105, 0.0], [0.0, 0.0, 35.0]], "atoms_A": [["Al", 0.031, 2.754, 10.7], ["Al", 2.415, 15.287, 10.7], ["Al", -0.044, 11.109, 10.7], ["Al", 2.49, 6.932, 10.7], ["Al", 0.059, 5.485, 9.346], ["Al", 2.593, 1.307, 9.346], ["Al", -0.016, 13.84, 9.346], ["Al", 2.518, 9.662, 9.346], ["Al", 2.462, 4.201, 9.346], ["Al", 0.003, 0.023, 9.346], ["Al", 2.386, 12.556, 9.346], ["Al", -0.073, 8.379, 9.346], ["Al", 2.49, 6.932, 7.991], ["Al", 0.031, 2.754, 7.991], ["Al", 2.415, 15.287, 7.991], ["Al", -0.044, 11.109, 7.991], ["Cu", -0.007, 6.932, 7.254], ["Cu", 2.527, 2.754, 7.254], ["Cu", -0.082, 15.287, 7.254], ["Cu", 2.452, 11.109, 7.254], ["Cu", 3.757, 4.843, 7.238], ["Cu", 1.298, 0.665, 7.238], ["Cu", 3.682, 13.198, 7.238], ["Cu", 1.223, 9.02, 7.238], ["Al", 1.26, 4.843, 6.5], ["Al", 3.794, 0.665, 6.5], ["Al", 1.185, 13.198, 6.5], ["Al", 3.719, 9.02, 6.5], ["Ni", 3.542, 12.386, 24.309], ["Ni", 3.642, 1.245, 24.309], ["Ni", 3.592, 6.816, 24.309], ["Ni", 1.038, 13.057, 24.309], ["Ni", 1.139, 1.917, 24.309], ["Ni", 1.088, 7.487, 24.309], ["Si", 2.728, 9.028, 24.309], ["Si", 2.678, 14.598, 24.309], ["Si", 2.778, 3.457, 24.309], ["Si", 0.211, 10.847, 24.309], ["Si", 0.161, 16.418, 24.309], ["Si", 0.261, 5.277, 24.309], ["Ni", 1.159, 9.604, 26.009], ["Ni", 1.109, 15.174, 26.009], ["Ni", 1.209, 4.034, 26.009], ["Ni", 3.648, 10.275, 26.009], ["Ni", 3.598, 15.846, 26.009], ["Ni", 3.698, 4.705, 26.009], ["Si", 1.986, 11.814, 26.009], ["Si", 2.086, 0.673, 26.009], ["Si", 2.036, 6.244, 26.009], ["Si", 4.462, 13.634, 26.009], ["Si", 4.562, 2.493, 26.009], ["Si", 4.512, 8.064, 26.009], ["Ni", 3.542, 12.386, 27.708], ["Ni", 3.642, 1.245, 27.708], ["Ni", 3.592, 6.816, 27.708], ["Ni", 1.038, 13.057, 27.708], ["Ni", 1.139, 1.917, 27.708], ["Ni", 1.088, 7.487, 27.708], ["Si", 2.728, 9.028, 27.708], ["Si", 2.678, 14.598, 27.708], ["Si", 2.778, 3.457, 27.708], ["Si", 0.211, 10.847, 27.708], ["Si", 0.161, 16.418, 27.708], ["Si", 0.261, 5.277, 27.708], ["Al", 4.937, 2.702, 15.908], ["Al", 2.573, 15.246, 16.995], ["Al", 2.529, 11.2, 16.263], ["Al", 2.368, 6.96, 15.809], ["Cu", 2.453, 2.694, 15.512], ["Cu", 0.135, 15.154, 15.702], ["Cu", 0.018, 11.252, 15.446], ["Cu", 4.89, 6.986, 15.583], ["Cu", 1.465, 0.532, 15.658], ["Cu", 3.683, 13.281, 15.875], ["Cu", 1.226, 9.148, 15.716], ["Cu", 3.656, 4.83, 15.765], ["Al", 3.843, 0.405, 14.926], ["Al", 1.385, 13.293, 14.776], ["Al", 3.768, 9.14, 14.795], ["Al", 1.159, 4.813, 14.768], ["Al", 3.756, 3.403, 13.495], ["Al", 1.287, 15.9, 13.529], ["Al", 3.659, 11.865, 13.543], ["Al", 1.213, 7.611, 13.492], ["Al", 1.18, 2.033, 13.496], ["Al", 3.733, 14.625, 13.6], ["Al", 1.28, 10.456, 13.523], ["Al", 3.665, 6.263, 13.495], ["Al", 1.242, 4.835, 12.12], ["Al", 3.802, 0.637, 12.19], ["Al", 1.215, 13.226, 12.09], ["Al", 3.7, 9.027, 12.123], ["Cu", 3.737, 4.829, 11.439], ["Cu", 1.307, 0.639, 11.451], ["Cu", 3.724, 13.213, 11.446], ["Cu", 1.209, 9.039, 11.448], ["Cu", 2.518, 2.726, 11.427], ["Cu", -0.077, 15.298, 11.419], ["Cu", 2.463, 11.136, 11.431], ["Cu", -0.023, 6.928, 11.416], ["Ni", 3.575, 1.229, 17.453], ["Ni", 3.588, 6.826, 17.793], ["Ni", 1.12, 13.065, 17.263], ["Ni", 1.134, 1.918, 17.768], ["Ni", 1.052, 7.483, 17.795], ["Si", 2.685, 8.963, 17.64], ["Si", 2.756, 3.492, 17.654], ["Si", 0.027, 11.096, 17.689], ["Si", 0.179, 16.484, 17.626], ["Si", 0.237, 5.325, 17.562], ["Ni", 1.128, 9.71, 19.251], ["Ni", 1.153, 15.122, 19.216], ["Ni", 1.178, 4.041, 19.229], ["Ni", 3.606, 10.31, 19.237], ["Ni", 3.64, 15.778, 19.18], ["Ni", 3.693, 4.692, 19.333], ["Si", 2.02, 11.968, 19.096], ["Si", 2.161, 0.589, 19.244], ["Si", 2.023, 6.199, 19.321], ["Si", 4.521, 13.581, 19.018], ["Si", 4.498, 2.473, 19.217], ["Si", 4.506, 8.154, 19.33], ["Ni", 3.545, 12.427, 20.803], ["Ni", 3.645, 1.214, 20.95], ["Ni", 3.589, 6.826, 20.976], ["Ni", 1.039, 13.094, 20.9], ["Ni", 1.123, 1.869, 20.89], ["Ni", 1.083, 7.498, 20.981], ["Si", 2.714, 9.05, 20.934], ["Si", 2.705, 14.604, 20.888], ["Si", 2.752, 3.406, 20.953], ["Si", 0.224, 10.924, 20.929], ["Si", 0.156, 16.359, 20.895], ["Si", 0.269, 5.281, 20.956], ["Ni", 1.163, 9.635, 22.607], ["Ni", 1.113, 15.161, 22.612], ["Ni", 1.208, 4.017, 22.635], ["Ni", 3.651, 10.304, 22.614], ["Ni", 3.603, 15.837, 22.619], ["Ni", 3.698, 4.691, 22.614], ["Si", 2.009, 11.856, 22.585], ["Si", 2.071, 0.653, 22.611], ["Si", 2.032, 6.221, 22.639], ["Si", 4.451, 13.619, 22.585], ["Si", 4.571, 2.48, 22.618], ["Si", 4.506, 8.104, 22.637]]}, "run_times": ["r²SCAN relaxation of a bulk crystal, in our DFT code, 2 runs (6 to 8 atoms): 23 to 26 s each on 16 vCPUs (AMD EPYC, Intel Xeon).", "r²SCAN relaxation of the bulk crystals on their common plane lattice, in our DFT code (6 atoms): 70 s on 16 vCPUs (Intel Xeon).", "search for the stack's forms with the learned potentials PET-MAD-XS and PET-MAD, 2 runs (148 atoms): 1,688 to 1,826 s each on 16 vCPUs (Intel Xeon).", "r²SCAN relaxation of the stack, in our DFT code, 7 runs (144 to 150 atoms): 109 to 285 s each on 32 vCPUs (AMD EPYC, Intel Xeon).", "r²SCAN single point of a strained bulk crystal, in our DFT code (8 atoms): 128 s on 16 vCPUs (Intel Xeon).", "r²SCAN single point, in our DFT code, 2 runs (146 to 148 atoms): 1,827 to 2,242 s each on 32 vCPUs (AMD EPYC 9755, Intel Xeon).", "r²SCAN relaxation of one of the parted halves, in our DFT code, 2 runs (64 to 84 atoms): 81 to 129 s each on 16 vCPUs (AMD EPYC).", "r²SCAN single point, in our DFT code, 2 runs (64 to 84 atoms): 540 to 822 s each on 16 vCPUs (AMD EPYC).", "PBEsol relaxation of a bulk crystal, in our DFT code, 2 runs (6 to 8 atoms): 22 to 32 s each on 16 vCPUs (AMD EPYC, Intel Xeon).", "PBEsol single point, in our DFT code, 2 runs (64 to 84 atoms): 226 to 1,154 s each on 16 vCPUs (Intel Xeon).", "RPBE relaxation of a bulk crystal, in our DFT code, 2 runs (6 to 8 atoms): 18 to 24 s each on 16 vCPUs (AMD EPYC).", "RPBE single point, in our DFT code, 2 runs (64 to 84 atoms): 271 to 381 s each on 16 vCPUs (AMD EPYC, Intel Xeon).", "PBEsol single point, in our DFT code (146 atoms): 515 s on 32 vCPUs (Intel Xeon).", "RPBE single point, in our DFT code (146 atoms): 778 s on 32 vCPUs (AMD EPYC 9755).", "PBEsol single point of a strained bulk crystal, in our DFT code (8 atoms): 69 s on 16 vCPUs (Intel Xeon 6975P-C).", "RPBE single point of a strained bulk crystal, in our DFT code (8 atoms): 71 s on 16 vCPUs (Intel Xeon 6975P-C).", "r²SCAN transmission in our DFT code, 2 runs (278 to 280 atoms): 115 to 130 s each on one H100.", "PBEsol transmission in our DFT code (278 atoms): 82 s on one H100.", "LAK transmission in our DFT code (278 atoms): 176 s on one H100."]}